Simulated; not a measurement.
{"formula": "VO(SeO4)", "space_group": "C2/c", "property": "orbital make-up of the electronic states", "method": {"name": "r²SCAN, with Löwdin's projections of the states", "program": "our DFT code", "known_error": "In our tests on 61 crystals, our DFT code and VASP agreed within 0.05 eV on a centre and 1 point on a share nine times in ten, but another choice of orbitals often changes a share by 10 to 60% of itself, and typically moves a centre by 0.1 eV, or by 0.3 for an early metal's d and 0.7 for a metal's p."}, "notes": ["Our DFT code projects the states on free atoms' orbitals, made orthogonal by Löwdin's method, and our own script averages over energy, so counts and shares are approximate.", "A shell's centre is the mean energy of the middle 80% of its filled states, over all its element's atoms, and its marks are the means around their 10% and 90% points. Its count includes its share of the bonds, so a formally empty shell has one too.", "What a shell has below the lowest energy that is counted, as in the 2s bands of N, O and F, is left out, so its count can be short.", "Energies are from the valence-band top, and states are counted down to −12 eV. A shell may have gaps between its marks, so its centre is a mean and needn't be a level. Weight in a distant band can pull a mark far out, and the centre too.", "The shares of the highest filled and the lowest empty state are means over any states that are degenerate with them. Those within 0.3 eV can differ, since a flatter band nearby can outweigh that state.", "The rest of the states lies in shells that aren't named, such as most elements' outer s, or in no orbital, as between the atoms. Most metals' empty p shells aren't projected on, so their neighbours' counts and shares take in part of that weight.", "These states are calculated without spin–orbit coupling, which would split Se 4p.", "The remaining notes are on the crystal's structure and ground state.", "r²SCAN can choose the wrong magnetic order, or give one to a crystal that really has none."], "caution": "The crystal's structure or ground state is in some doubt; see the notes after the results.", "values": {"filled_shells": {"V 3d": {"electrons_per_atom": 2.9, "centre_eV": -3.37, "lower_mark_eV": -7.0, "upper_mark_eV": -0.1}, "Se 4p": {"electrons_per_atom": 1.4, "centre_eV": -7.27, "lower_mark_eV": -7.9, "upper_mark_eV": -4.4}, "O 2p": {"electrons_per_atom": 4.8, "centre_eV": -3.93, "lower_mark_eV": -7.6, "upper_mark_eV": -2.0}}, "shares_within_0.3_eV_of_the_valence_band_top_percent": {"V 3d": 75, "O 2p": 20, "Se 4p": 1, "the rest": 3}, "shares_within_0.3_eV_of_the_conduction_band_bottom_percent": {"V 3d": 85, "O 2p": 13, "Se 4p": 1, "the rest": 1}, "shares_of_the_highest_filled_state_percent": {"V 3d": 75, "O 2p": 22, "Se 4p": 1, "the rest": 2}, "shares_of_the_lowest_empty_state_percent": {"V 3d": 89, "O 2p": 8, "Se 4p": 2, "the rest": 1}}, "structure": {"cell": {"a": 7.436, "b": 7.559, "c": 7.055, "beta": 118.76}, "sites": [["V", "4a", 0, 0, 0], ["Se", "4e", 0, 0.3802, 0.25], ["O", "4e", 0, 0.9546, 0.25], ["O", "8f", 0.0149, 0.2602, 0.4523], ["O", "8f", 0.1955, 0.4832, 0.8413]], "relaxed_in": "r²SCAN", "starting_structure": "a calculated one from the Alexandria database"}, "ground_state": {"method": "r²SCAN", "program": "our DFT code", "energy_above_hull_meV_per_atom": 124, "magnetic_order": "antiferromagnetic"}, "notes_on_the_results": {"notes": ["The remaining notes are on the crystal's structure and ground state.", "Another structure of this formula, one built by analogy with a form of VSO₅, in space group Pnma, lies 27 meV per atom below the crystal.", "Without a U, the gap in r²SCAN of a compound with moments on an open d shell can be several times too narrow."]}, "run_times": {"this_property": ["Our DFT code, r²SCAN single point with density of states (28 atoms, 100 k-points, 648-point k-mesh for the density of states, spin-polarised): 95 s on 16 vCPUs (AMD EPYC)."]}}